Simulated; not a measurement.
{"formula": "Na2U2O7", "space_group": "C2/m", "property": "infrared spectrum", "method": {"name": "r²SCAN, from the harmonic vibrations at Γ and the Born charges", "program": "dft", "known_error": "In our tests of r²SCAN on 200 measured infrared and Raman lines of 41 crystals, half of the frequencies were within 1.6% and nine in ten within 7%, soft ones worst, but no intensity was compared with a measurement."}, "notes": ["By symmetry, the optical modes are 15Ag + 12Bg, seen in Raman spectra alone; and 15Au + 21Bu, seen in infrared spectra alone.", "Only a few kinds of bond are examined in naming a mode's motion, so it may also stretch others.", "The lines are at their harmonic, transverse frequencies, and a negative one is imaginary. Stability away from Γ wasn't calculated. Intensities are areas, averaged over directions and for a mole of the formula as it's written. A relative one has the largest as 100, and is null where symmetry forbids the line. Brackets give the direction of the field that is absorbed. Only the main shares of the kinetic energy are given.", "In our test on UO₂F₂, two programs' U–O stretches differed by 5 to 7%.", "The values leave out spin–orbit coupling.", "The remaining notes are on the crystal's structure and ground state.", "Where empty 5f levels set the gap, that in r²SCAN can be far narrower than a hybrid functional's, and we haven't tested it against measurement.", "With spin–orbit coupling a gap in r²SCAN is usually too narrow, so it needn't be nearer the real one than the gap without."], "caution": "Some of these results are doubtful; see the notes after them.", "values": {"infrared_active_lines": 36, "strongest_line_cm-1": 419, "its_intensity_km_per_mol": 1482, "total_intensity_km_per_mol": 8892, "highest_polar_longitudinal_frequency_cm-1": 886, "lines": [{"frequency_cm-1": -6, "symmetry": "Bu (⊥ b)", "relative_intensity": 3, "raman_active": false, "kinetic_energy": "Na 93%"}, {"frequency_cm-1": 5, "symmetry": "Au (∥ b)", "relative_intensity": 5, "raman_active": false, "kinetic_energy": "Na 87%"}, {"frequency_cm-1": 53, "symmetry": "Au (∥ b)", "relative_intensity": 4, "raman_active": false, "kinetic_energy": "U 48%, O 41%"}, {"frequency_cm-1": 70, "symmetry": "Au (∥ b)", "relative_intensity": 4, "raman_active": false, "kinetic_energy": "U 66%, O 30%"}, {"frequency_cm-1": 87, "symmetry": "Ag", "relative_intensity": null, "raman_active": true, "kinetic_energy": "U 62%, O 34%"}, {"frequency_cm-1": 88, "symmetry": "Bg", "relative_intensity": null, "raman_active": true, "kinetic_energy": "U 46%, O 28%, Na 26%"}, {"frequency_cm-1": 88, "symmetry": "Bu (⊥ b)", "relative_intensity": 0, "raman_active": false, "kinetic_energy": "U 77%"}, {"frequency_cm-1": 92, "symmetry": "Au (∥ b)", "relative_intensity": 8, "raman_active": false, "kinetic_energy": "U 86%"}, {"frequency_cm-1": 102, "symmetry": "Ag", "relative_intensity": null, "raman_active": true, "kinetic_energy": "O 59%, U 38%"}, {"frequency_cm-1": 119, "symmetry": "Bu (⊥ b)", "relative_intensity": 2, "raman_active": false, "kinetic_energy": "Na 83%"}, {"frequency_cm-1": 124, "symmetry": "Bu (⊥ b)", "relative_intensity": 3, "raman_active": false, "kinetic_energy": "Na 67%, U 22%"}, {"frequency_cm-1": 125, "symmetry": "Bg", "relative_intensity": null, "raman_active": true, "kinetic_energy": "Na 52%, O 27%, U 21%"}, {"frequency_cm-1": 131, "symmetry": "Au (∥ b)", "relative_intensity": 0, "raman_active": false, "kinetic_energy": "Na 81%"}, {"frequency_cm-1": 137, "symmetry": "Bg", "relative_intensity": null, "raman_active": true, "kinetic_energy": "Na 74%, O 17%"}, {"frequency_cm-1": 138, "symmetry": "Ag", "relative_intensity": null, "raman_active": true, "kinetic_energy": "U 60%, O 38%"}, {"frequency_cm-1": 141, "symmetry": "Bu (⊥ b)", "relative_intensity": 6, "raman_active": false, "kinetic_energy": "Na 61%, U 28%"}, {"frequency_cm-1": 144, "symmetry": "Bu (⊥ b)", "relative_intensity": 2, "raman_active": false, "kinetic_energy": "Na 56%, U 27%, O 17%"}, {"frequency_cm-1": 155, "symmetry": "Ag", "relative_intensity": null, "raman_active": true, "kinetic_energy": "O 64%, Na 24%"}, {"frequency_cm-1": 156, "symmetry": "Bg", "relative_intensity": null, "raman_active": true, "kinetic_energy": "O 61%, Na 39%"}, {"frequency_cm-1": 166, "symmetry": "Ag", "relative_intensity": null, "raman_active": true, "kinetic_energy": "Na 65%, O 33%"}, {"frequency_cm-1": 169, "symmetry": "Au (∥ b)", "relative_intensity": 0, "raman_active": false, "kinetic_energy": "O 69%, Na 15%, U 15%"}, {"frequency_cm-1": 172, "symmetry": "Bu (⊥ b)", "relative_intensity": 1, "raman_active": false, "kinetic_energy": "U 49%, O 44%"}, {"frequency_cm-1": 185, "symmetry": "Bu (⊥ b)", "relative_intensity": 5, "raman_active": false, "kinetic_energy": "O 57%, Na 31%"}, {"frequency_cm-1": 187, "symmetry": "Au (∥ b)", "relative_intensity": 1, "raman_active": false, "kinetic_energy": "Na 59%, O 28%"}, {"frequency_cm-1": 198, "symmetry": "Bg", "relative_intensity": null, "raman_active": true, "kinetic_energy": "O 97%"}, {"frequency_cm-1": 198, "symmetry": "Au (∥ b)", "relative_intensity": 39, "raman_active": false, "kinetic_energy": "O 64%, U 35%"}, {"frequency_cm-1": 218, "symmetry": "Bu (⊥ b)", "relative_intensity": 5, "raman_active": false, "kinetic_energy": "Na 59%, O 23%, U 18%"}, {"frequency_cm-1": 227, "symmetry": "Bu (⊥ b)", "relative_intensity": 8, "raman_active": false, "kinetic_energy": "Na 61%, O 24%, U 16%"}, {"frequency_cm-1": 232, "symmetry": "Ag", "relative_intensity": null, "raman_active": true, "kinetic_energy": "O 93%"}, {"frequency_cm-1": 233, "symmetry": "Bg", "relative_intensity": null, "raman_active": true, "kinetic_energy": "O 91%"}, {"frequency_cm-1": 251, "symmetry": "Bu (⊥ b)", "relative_intensity": 1, "raman_active": false, "kinetic_energy": "O 81%, Na 17%"}, {"frequency_cm-1": 256, "symmetry": "Bg", "relative_intensity": null, "raman_active": true, "kinetic_energy": "O 100%"}, {"frequency_cm-1": 262, "symmetry": "Au (∥ b)", "relative_intensity": 22, "raman_active": false, "kinetic_energy": "O 77%, Na 15%"}, {"frequency_cm-1": 271, "symmetry": "Bu (⊥ b)", "relative_intensity": 8, "raman_active": false, "kinetic_energy": "O 81%"}, {"frequency_cm-1": 276, "symmetry": "Ag", "relative_intensity": null, "raman_active": true, "kinetic_energy": "O 96%"}, {"frequency_cm-1": 277, "symmetry": "Au (∥ b)", "relative_intensity": 0, "raman_active": false, "kinetic_energy": "O 84%"}, {"frequency_cm-1": 291, "symmetry": "Bu (⊥ b)", "relative_intensity": 31, "raman_active": false, "kinetic_energy": "O 77%"}, {"frequency_cm-1": 294, "symmetry": "Bg", "relative_intensity": null, "raman_active": true, "kinetic_energy": "O 96%"}, {"frequency_cm-1": 295, "symmetry": "Au (∥ b)", "relative_intensity": 0, "raman_active": false, "kinetic_energy": "O 84%"}, {"frequency_cm-1": 302, "symmetry": "Ag", "relative_intensity": null, "raman_active": true, "kinetic_energy": "O 97%"}, {"frequency_cm-1": 308, "symmetry": "Bu (⊥ b)", "relative_intensity": 0, "raman_active": false, "kinetic_energy": "O 87%"}, {"frequency_cm-1": 318, "symmetry": "Bg", "relative_intensity": null, "raman_active": true, "kinetic_energy": "O 88%"}, {"frequency_cm-1": 323, "symmetry": "Ag", "relative_intensity": null, "raman_active": true, "kinetic_energy": "O 99%"}, {"frequency_cm-1": 323, "symmetry": "Bu (⊥ b)", "relative_intensity": 50, "raman_active": false, "kinetic_energy": "O 88%"}, {"frequency_cm-1": 336, "symmetry": "Bu (⊥ b)", "relative_intensity": 7, "raman_active": false, "kinetic_energy": "O 81%"}, {"frequency_cm-1": 338, "symmetry": "Au (∥ b)", "relative_intensity": 2, "raman_active": false, "kinetic_energy": "O 95%"}, {"frequency_cm-1": 360, "symmetry": "Ag", "relative_intensity": null, "raman_active": true, "kinetic_energy": "O 100%"}, {"frequency_cm-1": 375, "symmetry": "Bu (⊥ b)", "relative_intensity": 81, "raman_active": false, "kinetic_energy": "O 85%", "motion": "stretches U–O"}, {"frequency_cm-1": 404, "symmetry": "Ag", "relative_intensity": null, "raman_active": true, "kinetic_energy": "O 100%"}, {"frequency_cm-1": 419, "symmetry": "Au (∥ b)", "relative_intensity": 100, "raman_active": false, "kinetic_energy": "O 97%", "motion": "stretches U–O"}, {"frequency_cm-1": 447, "symmetry": "Bg", "relative_intensity": null, "raman_active": true, "kinetic_energy": "O 98%", "motion": "stretches U–O"}, {"frequency_cm-1": 536, "symmetry": "Bu (⊥ b)", "relative_intensity": 39, "raman_active": false, "kinetic_energy": "O 98%", "motion": "stretches U–O"}, {"frequency_cm-1": 537, "symmetry": "Au (∥ b)", "relative_intensity": 19, "raman_active": false, "kinetic_energy": "O 98%", "motion": "stretches U–O"}, {"frequency_cm-1": 556, "symmetry": "Ag", "relative_intensity": null, "raman_active": true, "kinetic_energy": "O 100%", "motion": "stretches U–O"}, {"frequency_cm-1": 568, "symmetry": "Bg", "relative_intensity": null, "raman_active": true, "kinetic_energy": "O 99%", "motion": "stretches U–O"}, {"frequency_cm-1": 738, "symmetry": "Bu (⊥ b)", "relative_intensity": 35, "raman_active": false, "kinetic_energy": "O 97%", "motion": "stretches U–O"}, {"frequency_cm-1": 756, "symmetry": "Ag", "relative_intensity": null, "raman_active": true, "kinetic_energy": "O 100%", "motion": "stretches U–O"}, {"frequency_cm-1": 757, "symmetry": "Bu (⊥ b)", "relative_intensity": 93, "raman_active": false, "kinetic_energy": "O 89%", "motion": "stretches U–O"}, {"frequency_cm-1": 775, "symmetry": "Au (∥ b)", "relative_intensity": 2, "raman_active": false, "kinetic_energy": "O 88%", "motion": "stretches U–O"}, {"frequency_cm-1": 776, "symmetry": "Ag", "relative_intensity": null, "raman_active": true, "kinetic_energy": "O 98%", "motion": "stretches U–O"}, {"frequency_cm-1": 776, "symmetry": "Bg", "relative_intensity": null, "raman_active": true, "kinetic_energy": "O 100%", "motion": "stretches U–O"}, {"frequency_cm-1": 801, "symmetry": "Bu (⊥ b)", "relative_intensity": 13, "raman_active": false, "kinetic_energy": "O 88%", "motion": "stretches U–O"}, {"frequency_cm-1": 823, "symmetry": "Ag", "relative_intensity": null, "raman_active": true, "kinetic_energy": "O 90%", "motion": "stretches U–O"}]}, "structure": {"cell": {"a": 12.806, "b": 7.805, "c": 6.902, "beta": 111.62}, "sites": [["Na", "2a", 0, 0, 0], ["Na", "2b", 0, 0.5, 0], ["Na", "4h", 0, 0.2455, 0.5], ["U", "4e", 0.25, 0.25, 0], ["U", "4i", 0.2593, 0, 0.5426], ["O", "4i", 0.1053, 0, 0.4488], ["O", "4i", 0.289, 0, 0.8986], ["O", "4i", 0.4148, 0, 0.6321], ["O", "8j", 0.0953, 0.2099, 0.89], ["O", "8j", 0.2431, 0.2958, 0.6811]], "relaxed_in": "r²SCAN", "starting_structure": "a calculated one from the Materials Project"}, "ground_state": {"method": "r²SCAN", "program": "dft", "energy_above_hull_meV_per_atom": 0, "magnetic_order": "none"}, "notes_on_the_results": {"notes": ["The second strongest line, at 757 cm⁻¹, is 93% as strong as the strongest, so a small error could make them change places.", "The Born charges, as means over directions and each element's atoms, are 1.21 for Na, 5.79 for U and −2.00 for O. A line's dipole needn't follow from the mean Born charges, since their principal values run from 0.97 to 1.56 for Na, from 4.68 to 7.40 for U and from −4.83 to −0.48 for O.", "The lowest vibration at Γ, at 6i cm⁻¹, is too near zero to tell whether the crystal would distort."]}, "run_times": {"this_property": ["r²SCAN DFPT Γ-point phonons, permittivity and Born charges with their ground state (22 atoms, 60 k-points, 72-point k-mesh for the field's response in a reduced basis): 32 min on 16 vCPUs (AMD EPYC)."]}}